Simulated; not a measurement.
{"series": "Loss of OH from Nb(OH)Z4 as a radical, in the gas", "what_changes": "the ligand Z, which stays", "about": "These values are gathered from the members' own records, and the series may have further members that aren't given here. A pair of members is compared in the methods that have both. The methods disagree on it if two put it in opposite orders, each by more than any stated margin, and it's otherwise too close to tell if one is within that margin. Signs are counted likewise. A percentage is null where the mean size is within the margin. Agreement between methods doesn't show that they're right.", "quantities": [{"quantity": "the reaction's enthalpy at 298 K, in kJ/mol", "methods_and_checks": ["Single points, in Gaussian bases, on PBE0-D3(BJ) structures, with shared vibrational and spin–orbit terms. CCSD(T) is in a triple-zeta basis, with MP2's correction to quadruple zeta. A member may never have been made. The check that follows covers only the members that are marked as within it. On 30 measured transition metals' bond enthalpies (nearly all to F, Cl or methyl, and none of them to Zr or Hf), ωB97M-V is off by a mean of 18 kJ/mol (4.8%), and passes the marks that were set beforehand."], "members": [{"member": "NbF4(OH) (Z = F)", "ωB97M-V": 412.3, "PBE0-D3(BJ)": 407.9, "r²SCAN-D4": 429.0, "ωB97M(2)": 422.5, "CCSD(T)": 418.7}, {"member": "NbCl4(OH) (Z = Cl)", "ωB97M-V": 333.5, "PBE0-D3(BJ)": 335.4, "r²SCAN-D4": 356.9, "ωB97M(2)": 349.4, "CCSD(T)": 343.9}, {"member": "Nb(OH)5 (Z = OH, hydroxo)", "ωB97M-V": 401.2, "PBE0-D3(BJ)": 396.1, "r²SCAN-D4": 416.8, "ωB97M(2)": 414.2, "CCSD(T)": 411.4}], "agreement": {"margin": 4.0, "all methods": {"on_each_member's_sign": {"agree": 3, "disagree": 0}, "on_each_pair's_order": {"agree": 3, "disagree": 0}}, "PBE0-D3(BJ) against ωB97M-V": {"on_each_member's_sign": {"agree": 3, "disagree": 0}, "on_each_pair's_order": {"agree": 3, "disagree": 0}, "mean_difference": -2.53, "mean_absolute_difference_as_percent_of_the_mean_size": 1.0, "mean_absolute_difference_in_changes_between_members_as_percent_of_their_mean_size": 8.9}, "r²SCAN-D4 against ωB97M-V": {"on_each_member's_sign": {"agree": 3, "disagree": 0}, "on_each_pair's_order": {"agree": 3, "disagree": 0}, "mean_difference": 18.6, "mean_absolute_difference_as_percent_of_the_mean_size": 4.9, "mean_absolute_difference_in_changes_between_members_as_percent_of_their_mean_size": 9.9}, "ωB97M(2) against ωB97M-V": {"on_each_member's_sign": {"agree": 3, "disagree": 0}, "on_each_pair's_order": {"agree": 3, "disagree": 0}, "mean_difference": 13.0, "mean_absolute_difference_as_percent_of_the_mean_size": 3.4, "mean_absolute_difference_in_changes_between_members_as_percent_of_their_mean_size": 7.2}, "CCSD(T) against ωB97M-V": {"on_each_member's_sign": {"agree": 3, "disagree": 0}, "on_each_pair's_order": {"agree": 3, "disagree": 0}, "mean_difference": 9.0, "mean_absolute_difference_as_percent_of_the_mean_size": 2.4, "mean_absolute_difference_in_changes_between_members_as_percent_of_their_mean_size": 5.1}}}, {"quantity": "the length of the bond that breaks, in Å", "methods_and_checks": ["Relaxed in PBE0-D3(BJ), in the DFT code. On 33 measured gas-phase bond lengths, PBE0-D3(BJ) is off by a mean of 0.009 Å (0.5%), and passes the marks that were set beforehand."], "members": [{"member": "NbF4(OH) (Z = F)", "PBE0-D3(BJ)": 1.862}, {"member": "NbCl4(OH) (Z = Cl)", "PBE0-D3(BJ)": 1.861}, {"member": "Nb(OH)5 (Z = OH, hydroxo)", "PBE0-D3(BJ)": 1.946}]}]}